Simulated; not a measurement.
{"formula": "Zr2Ir4GaSi3", "space_group": "P-4m2", "property": "Bader charges", "method": {"name": "r²SCAN, with Bader's analysis of the density", "program": "our DFT code", "known_error": "In our tests on over 100 crystals, our DFT code's and VASP's mean charges of an element differed by 0.01 e in the median, and by about 0.3 e at most, in perchlorates, where our DFT code's match a calculation with all the electrons."}, "notes": ["Sites are numbered by element in the order of the structure's list, and are given only where an element's atoms differ by 0.05 e or more.", "A Bader charge is not an oxidation state: in a salt it's usually smaller, and in an alloy it also counts how the atoms share the space.", "Our own script averages the atoms' charges, and gives any maximum of the density on a bond between two like atoms of a non-metal or metalloid to those atoms.", "Electrons between the atoms, as in an electride, count as an atom's unless the density has a maximum there.", "The values leave out spin–orbit coupling."], "structure": {"cell": {"a": 4.025, "c": 9.861}, "sites": [["Zr", "2g", 0, 0.5, 0.2503], ["Ir", "1a", 0, 0, 0], ["Ir", "1b", 0.5, 0.5, 0], ["Ir", "2g", 0, 0.5, 0.638], ["Ga", "1c", 0.5, 0.5, 0.5], ["Si", "1d", 0, 0, 0.5], ["Si", "2g", 0, 0.5, 0.8684]], "relaxed_in": "r²SCAN", "starting_structure": "a calculated one from the Alexandria database"}, "values": {"mean_charges_e": {"Zr": 1.82, "Ir": -2.04, "Ga": 0.56, "Si": 1.32}, "charges_of_unlike_sites_e": {"Ir1": -1.66, "Ir2": -1.68, "Ir3": -2.41, "Si1": 0.98, "Si2": 1.49}, "mean_basin_volumes_Å3": {"Zr": 14.2, "Ir": 22.9, "Ga": 11.6, "Si": 9.4}}, "ground_state": {"method": "r²SCAN", "program": "our DFT code", "energy_above_hull_meV_per_atom": 66, "magnetic_order": "none"}, "run_times": {"this_property": ["Our DFT code, r²SCAN single point with Bader charges (10 atoms, 576 k-points): 63 s on 4 vCPUs (AMD EPYC)."]}}